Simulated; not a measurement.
{"formula": "CuRu2O6", "space_group": "C2", "property": "relaxed structure and formation energy", "method": {"name": "r²SCAN+U (U = 3 eV on Cu)", "program": "dft", "known_error": "On oxides, oxysalts and halides of mono- and divalent Cu in our tests, each left out of the fit of its elements' energies, it missed measured formation enthalpies by 0.02 eV per atom on average. Its competing phases and elements may have used any of our builds. Put on one zero, their energies agreed within 0.13 meV per atom in nine of ten, but about one magnetic run in fifty ended in another state."}, "notes": ["A learned potential took the relaxation's first steps, and DFT finished it. No distortion of lower symmetry was looked for, except any that an order of spins or orbitals brings, so the crystal may be unstable against one.", "The hull is built from a list of measured and predicted phases of these elements, in the same method. Most of those were relaxed by a learned potential and then loosely by DFT, which in a few left the potential's cell as it was.", "The energies of the metals with a U, and of O₂, F₂ and Cl₂, each have a shift that is fitted to measured formation enthalpies.", "A label such as Cu1 counts that element's sites, in the structure's order.", "The formation energy is relative to Cu's fitted energy, hcp Ru and O₂'s fitted energy.", "The calculation leaves out spin–orbit coupling, which is strong on Ru, and can change or remove the moments, and with them the order and any gap.", "r²SCAN+U can choose the wrong magnetic order, or give one to a crystal that really has none.", "With a U, an order of the d orbitals can distort a crystal far more than it really does."], "caution": "Some of these results are doubtful; see the notes after them.", "values": {"formation_energy_eV_per_atom": -1.042, "energy_above_hull_meV_per_atom": 23, "band_gap_eV": 0.0, "states_at_fermi_level_per_eV_per_atom": 0.16, "unenhanced_sommerfeld_coefficient_mJ_per_K2_per_mol_of_atoms": 0.38, "density_g_per_cm3": 6.62, "volume_Å3_per_atom": 10.08, "magnetic_order": "ferrimagnetic", "kind_of_order_is_decided_in_this_method": false, "net_moment_μB_per_formula_unit": 0.35, "dimensions_of_bonding": 3, "is_polar": true, "nearest_neighbours_Å": {"Ru–O": 1.89, "Cu–O": 1.93}, "neighbours": {"Cu1 and Cu2": "6 O at 1.93 to 2.08 Å [CuO₆ octahedron, angles 84 to 96°]", "Ru1, Ru2, Ru3 and Ru4": "6 O at 1.89 to 2.02 Å [RuO₆ octahedron, angles 83 to 96°]", "O1, O2, O3, O4, O5, O6, O7, O8 and O9": "2 Ru at 1.89 to 2.02 Å and 1 Cu at 1.93 to 2.08 Å"}, "shortest_distances_of_other_pairs_Å": {"Cu–Ru": 2.9, "Ru–Ru": 3.52}, "lowest_mixture_of_other_formulas": [{"formula": "Ru2O5", "space_group": "C2/c", "share_of_atoms": 0.778, "formation_energy_eV_per_atom": -1.136, "structure_is_from": "Alexandria"}, {"formula": "CuO", "space_group": "C2/c", "share_of_atoms": 0.222, "formation_energy_eV_per_atom": -0.813, "structure_is_from": "the Materials Project"}], "energy_above_that_mixture_meV_per_atom": 23}, "structure": {"cell": {"a": 14.733, "b": 8.524, "c": 4.336, "beta": 90.57}, "sites": [["Cu", "2a", 0, 0, 0], ["Cu", "4c", 0.1659, 0.5042, 0.5009], ["Ru", "2a", 0, 0.6538, 0], ["Ru", "2b", 0, 0.3219, 0.5], ["Ru", "4c", 0.16, 0.8447, 0.5026], ["Ru", "4c", 0.1718, 0.1794, 0.9944], ["O", "4c", 0.0513, 0.4952, 0.7523], ["O", "4c", 0.0553, 0.8244, 0.7513], ["O", "4c", 0.0599, 0.1725, 0.7504], ["O", "4c", 0.1078, 0.3261, 0.2481], ["O", "4c", 0.1106, 0.6692, 0.2565], ["O", "4c", 0.1119, 0.0062, 0.2346], ["O", "4c", 0.2164, 0.0111, 0.7393], ["O", "4c", 0.2223, 0.6881, 0.7539], ["O", "4c", 0.2258, 0.3432, 0.7434]], "relaxed_in": "r²SCAN+U (U = 3 eV on Cu)", "before_relaxation": {"source": "a calculated one from the Alexandria database", "space_group": "P321", "cell": {"a": 8.596, "c": 4.354}, "sites": [["Cu", "1a", 0, 0, 0], ["Cu", "2d", "1/3", "2/3", 0.5001], ["Ru", "3e", 0.3475, 0, 0], ["Ru", "3f", 0.6811, 0, 0.5], ["O", "6g", 0.1045, 0.5624, 0.2527], ["O", "6g", 0.1098, 0.2277, 0.242], ["O", "6g", 0.2133, 0.4379, 0.7451]]}}, "notes_on_the_results": {"notes": ["The states at the Fermi level are averaged over about 0.1 eV. Its bands overlap so little that this average may be what gives it most of them, so they and the Sommerfeld coefficient are only rough.", "The crystal's relaxation began in space group P321 with 27 atoms in the primitive cell, and didn't keep that symmetry.", "Through its 6 O, each Cu shares edges with 3 Ru, and corners with 6 Ru. Through their 6 O, Ru1 and Ru4 each share an edge with 1 Cu, and corners with 4 Cu and 6 Ru (Ru–O–Ru 131 to 137°). Through their 6 O, Ru2 and Ru3 each share edges with 2 Cu, and corners with 2 Cu and 6 Ru (Ru–O–Ru 131 to 137°).", "Another structure of this formula, one built by analogy with a form of MgRu₂O₆, in space group P4_2/mnm, lies 17 meV per atom below the crystal. That structure has a formation energy of −1.058 eV per atom and 10.3 Å³ per atom, and is listed with 18 atoms in its primitive cell. On its own mesh of k-points, that structure's gap is zero in r²SCAN+U (a full calculation may find another magnetic order, and a gap that differs by about 1 eV).", "The magnetic order is undecided, since the lowest states are too close to rank with confidence.", "Occupations of the d shells' natural orbitals, out of 1 for each spin, with U = 3 eV on Cu: Cu1, majority 0.99 × 3, 0.97, 0.95 and minority 0.99 × 3, 0.94, 0.41; Cu2, majority 0.99 × 3, 0.97, 0.96 and minority 0.99 × 3, 0.95, 0.39.", "The electrons with a U may settle in several states, and this is the lowest that a search found in this cell. The orbitals with a U have less symmetry than the starting structure, and the atoms were free to follow.", "It has no gap, as the valence and conduction bands overlap, by at least 0.20 eV.", "The crystal comes out as a metal with its U, which suits insulators: a U favours moments, and an order of charges or orbitals that would open a gap can be missed."]}, "run_times": {"relaxation_and_ground_state": ["The learned potential PET-MAD, first guess at the structure, which DFT may not use (27 atoms): 12 s on 4 vCPUs (Intel Xeon).", "r²SCAN+U single point (27 atoms, 36 k-points, spin-polarised): 5.0 min on 4 vCPUs (AMD EPYC 9R45).", "r²SCAN+U single point, 50 runs (spin-polarised, light settings): from 61 s to 19 min (both of those: 27 atoms, 112 k-points) on 16 vCPUs (AMD EPYC), summing to 5.8 h.", "r²SCAN+U single point (54 atoms, 56 k-points, spin-polarised, light settings): 8.2 min on 32 vCPUs (AMD EPYC).", "r²SCAN+U search for the lowest filling of the orbitals, 3 runs (27 atoms, spin-polarised, light settings): from 57 s (12 k-points) to 10 min (16 k-points) on 4 vCPUs, summing to 14 min.", "r²SCAN+U single point, 7 runs (27 atoms, spin-polarised): from 31 s (32 k-points) to 4.3 min (36 k-points) on 4 vCPUs, summing to 12 min.", "r²SCAN+U relaxation (27 atoms, 180 k-points, spin-polarised, 10 steps): 11 min on 4 vCPUs (Intel Xeon 6975P-C).", "r²SCAN+U relaxation, 3 runs (27 atoms, spin-polarised): from 7 s (336 k-points, 2 steps) to 8 s (144 k-points, 7 steps) on one H100 GPU, summing to 24 s.", "r²SCAN+U single point, 19 runs (light settings): from 15 s (27 atoms, 112 k-points) to 88 s (54 atoms, 56 k-points, spin-polarised) on 16 vCPUs (AMD EPYC), summing to 17 min.", "r²SCAN+U single point, 2 runs (27 atoms, 24 k-points, spin-polarised, light settings): 27 to 29 s each on 4 vCPUs (AMD EPYC).", "r²SCAN+U single point, with its SCF unconverged, 2 runs (spin-polarised, light settings): 5.3 min (27 atoms, 112 k-points) and 13 min (54 atoms, 56 k-points) on 16 vCPUs (AMD EPYC).", "r²SCAN+U relaxation, 4 runs (spin-polarised): from 2.0 min (27 atoms, 336 k-points, 2 steps) to 5.2 min (54 atoms, 72 k-points, 10 steps) on 16 vCPUs (AMD EPYC), summing to 15 min.", "r²SCAN+U single point with band energies, 3 runs (27 atoms, 336 k-points, spin-polarised): from 1.7 min (bands at 30 k-points) to 2.9 min (bands at 246 k-points) on 16 vCPUs (AMD EPYC), summing to 6.4 min.", "Together these used 115 vCPU-hours and 24 s of an H100."]}}